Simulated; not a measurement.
{"formula": "ScIr3B3", "space_group": "P6_3/m", "property": "relaxed structure and formation energy", "method": {"name": "r²SCAN", "program": "dft", "known_error": "On alloys and other crystals with few anions or none in our tests, it missed measured formation enthalpies by 0.05 eV per atom and volumes by 1.5% on average. Its competing phases and elements may have used any of our builds. Put on one zero, their energies agreed within 0.13 meV per atom in nine of ten, but about one magnetic run in fifty ended in another state."}, "notes": ["A learned potential took the relaxation's first steps, and DFT finished it. No distortion of lower symmetry was looked for, except any that an order of spins or orbitals brings, so the crystal may be unstable against one.", "The values with spin–orbit coupling rest on a further run, with no atom moved. All the others leave it out.", "The hull is built from a list of measured and predicted phases of these elements, in the same method. Most of those were relaxed by a learned potential and then loosely by DFT, which in a few left the potential's cell as it was.", "In our tests the cohesive energies of 22 transition metals missed by 0.4 eV per atom on average, and a compound carries its elements' errors in proportion.", "The states at the Fermi level are averaged over about 0.1 eV.", "The formation energy is relative to hcp Sc (ferromagnetic in r²SCAN, unlike the real metal; the moments lower that metal by about 40 meV per Sc atom), fcc Ir and α-rhombohedral B.", "Our list of phases has no other structure of this formula, so none was compared."], "structure": {"cell": {"a": 7.432, "c": 3.562}, "sites": [["Sc", "2c", "1/3", "2/3", 0.25], ["Ir", "6h", 0.3301, 0.0688, 0.25], ["B", "6h", 0.4451, 0.3926, 0.25]], "relaxed_in": "r²SCAN", "before_relaxation": {"source": "a calculated one from the Alexandria database", "space_group": "P6_3/m", "cell": {"a": 7.474, "c": 3.574}, "sites": [["Sc", "2c", "1/3", "2/3", 0.25], ["Ir", "6h", 0.3284, 0.0677, 0.25], ["B", "6h", 0.4461, 0.3934, 0.25]]}}, "values": {"formation_energy_eV_per_atom": -0.575, "energy_above_hull_meV_per_atom": 103, "cohesive_energy_eV_per_atom": 6.86, "band_gap_eV": 0.0, "states_at_fermi_level_per_eV_per_atom": 0.36, "unenhanced_sommerfeld_coefficient_mJ_per_K2_per_mol_of_atoms": 0.84, "density_g_per_cm3": 12.75, "volume_Å3_per_atom": 12.17, "magnetic_order": "none", "formation_energy_with_spin_orbit_eV_per_atom": -0.565, "band_gap_with_spin_orbit_eV": 0.0, "states_at_fermi_level_with_spin_orbit_per_eV_per_atom": 0.37, "dimensions_of_bonding": 3, "is_polar": false, "nearest_neighbours_Å": {"Ir–B": 2.11, "Sc–B": 2.56}, "neighbours": {"Sc": "9 B (3 at 2.56 and 6 at 2.61 Å) and 9 Ir (6 at 2.89 and 3 at 3.00 Å)", "Ir": "4 B (1 at 2.11, 1 at 2.12 and 2 at 2.15 Å), 4 Ir at 2.86 Å and 3 Sc (2 at 2.89 and 1 at 3.00 Å)", "B": "4 Ir (1 at 2.11, 1 at 2.12 and 2 at 2.15 Å), 2 B at 2.25 Å and 3 Sc (1 at 2.56 and 2 at 2.61 Å)"}, "shortest_distances_of_other_pairs_Å": {"Sc–Sc": 3.56}, "lowest_mixture_of_other_formulas": [{"formula": "ScIr3B4", "space_group": "P6_3/m", "share_of_atoms": 0.605, "formation_energy_eV_per_atom": -0.63, "structure_is_from": "the Materials Project"}, {"formula": "Sc2Ir5B3", "space_group": "P4/mbm", "share_of_atoms": 0.336, "formation_energy_eV_per_atom": -0.839, "structure_is_from": "our own calculations"}, {"formula": "Ir4B3", "space_group": "Fmm2", "share_of_atoms": 0.059, "formation_energy_eV_per_atom": -0.26, "structure_is_from": "our own calculations"}], "energy_above_that_mixture_meV_per_atom": 103}, "notes_on_the_results": {"notes": ["No lower state came from starting with parallel spins."]}, "run_times": {"relaxation_and_ground_state": ["The learned potential PET-MAD, first guess at the structure, which DFT may not use (14 atoms): 12 s on 4 vCPUs (AMD EPYC).", "r²SCAN single point, 4 runs (14 atoms): from 12 s (63 k-points, spin-polarised) to 21 s (250 k-points, spin-polarised, light settings) on 4 vCPUs (Intel Xeon), summing to 64 s.", "r²SCAN single point (14 atoms, 686 k-points): 8 s on 16 vCPUs (AMD EPYC).", "r²SCAN relaxation, 2 runs (14 atoms, 6 steps): 9 s (275 k-points) and 12 s (686 k-points) on 16 vCPUs.", "r²SCAN single point with band energies (14 atoms, 297 k-points, bands at 156 k-points): 13 s on 16 vCPUs (AMD EPYC).", "r²SCAN single point with density of states (14 atoms, 128 k-points, 1,024-point k-mesh for the density of states): 7 s on 16 vCPUs (AMD EPYC).", "r²SCAN+SOC single point with density of states (14 atoms, 128 k-points, 1,024-point k-mesh for the density of states): 18 s on 16 vCPUs (AMD EPYC).", "Together these used 23 vCPU-minutes."]}}